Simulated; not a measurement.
{"formula": "Y6MgPd2", "space_group": "Immm", "property": "magnetic ground state among collinear orders", "method": {"name": "r²SCAN", "program": "dft", "known_error": "On metals with no moment on V to Ni or in an f shell in our tests, it told rightly whether a magnet has a net moment or is an antiferromagnet in 4 of 7, gave moments to 7 of 18 that have no magnetic order, and made weak magnets' moments several times too large. Its competing phases and elements may have used any of our builds. Put on one zero, their energies agreed within 0.13 meV per atom in nine of ten, but about one magnetic run in fifty ended in another state."}, "notes": ["This is the lowest state found from 11 collinear starts."], "caution": "Some of these results are doubtful; see the notes after them.", "values": {"magnetic_order": "ferromagnetic", "kind_of_order_is_decided_in_this_method": false, "net_moment_μB_per_formula_unit": 0.31, "magnetisation_T": 0.014, "spin_polarisation_at_fermi_level_percent": -14}, "structure": {"cell": {"a": 9.504, "b": 9.839, "c": 10.506}, "sites": [["Y", "8l", 0, 0.1974, 0.2349], ["Y", "8m", 0.3019, 0, 0.3243], ["Y", "8n", 0.2917, 0.1827, 0], ["Mg", "2a", 0, 0, 0], ["Mg", "2c", 0.5, 0.5, 0], ["Pd", "4g", 0, 0.3414, 0], ["Pd", "4j", 0.5, 0, 0.1316]], "relaxed_in": "r²SCAN", "starting_structure": "a calculated one from the Alexandria database"}, "ground_state": {"method": "r²SCAN", "program": "dft", "energy_above_hull_meV_per_atom": 12}, "notes_on_the_results": {"notes": ["Its moments are too faint for the states to be ranked, so the kind of order isn't decided.", "The polarisation is averaged over about 0.1 eV, and is negative since it favours the minority spin.", "The moment lies between the atoms. DFT often gives a metal weak moments that the real one lacks, so this one's may not be real."]}}